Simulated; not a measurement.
{"formula": "ThPoO", "space_group": "P4/nmm", "property": "effective masses", "method": {"name": "r²SCAN+rVV10 without spin–orbit coupling or phonons, as the bare bands' conductivity masses, averaged over each edge's carriers at 300 K", "program": "The DFT code and BoltzTraP2 26.3.1", "known_error": "We have no test on the bands of thorium, whose masses depend strongly on the functional."}, "notes": ["A carrier's mass is the harmonic mean over directions.", "The distance to the next band is the least at one k-point, among the states within 0.1 eV of the edge.", "In reality an actinide's 5f bands are much changed by spin–orbit coupling and by correlation, which are left out, so the figures for any edge that is made of them are only a rough guide.", "The remaining notes are on the crystal's structure and ground state.", "Nearly all the compounds of Po from which the hull is built are copies of like elements' compounds, so a missing competing phase is likelier than usual.", "The ground state's two gaps alone don't show whether spin–orbit coupling has inverted the bands.", "Without spin–orbit coupling, the gap in r²SCAN+rVV10 of a compound of Pb, Bi or Po can be far wider than the real one, as it is in PbTe and Bi₂Te₃.", "With spin–orbit coupling a gap in r²SCAN+rVV10 is usually too narrow, unless the bands are inverted, so it needn't be nearer the real one than the gap without."], "caution": "Some of these results are doubtful; see the notes after them.", "values": {"electron_mass_mₑ": 0.49, "electron_masses_by_direction_mₑ": {"in the ab plane": 0.33, "along c": 11}, "electron_density_of_states_mass_mₑ": 0.87, "effective_density_of_conduction_states_at_300_K_per_cm3": 2e+19, "conduction_bottom_at": "Γ", "distance_to_the_next_conduction_band_eV": 0.49, "hole_mass_mₑ": 0.36, "hole_masses_by_direction_mₑ": {"in the ab plane": 0.27, "along c": 1.2}, "hole_density_of_states_mass_mₑ": 1.0, "effective_density_of_valence_states_at_300_K_per_cm3": 2.6e+19, "valence_top_at": "Γ", "distance_to_the_next_valence_band_eV": 0.0}, "structure": {"origin_choice": 2, "cell": {"a": 4.067, "c": 9.033}, "sites": [["Th", "2c", 0.25, 0.25, 0.143], ["Po", "2c", 0.25, 0.25, 0.6647], ["O", "2a", 0.75, 0.25, 0]], "relaxed_in": "r²SCAN+rVV10", "starting_structure": "a guess, made by putting other elements into another crystal's structure, with its cell estimated from like compounds, by learned potentials and a fit to DFT's volumes"}, "ground_state": {"method": "r²SCAN+rVV10", "program": "dft", "energy_above_hull_meV_per_atom": 0, "magnetic_order": "none"}, "notes_on_the_results": {"notes": ["Spin–orbit coupling, which is left out, takes much of HSE06's gap, so the real masses may be far from these, and even several times lighter.", "Two bands meet at the valence top, to within 5 meV.", "Spin–orbit coupling may invert these bands, which would make these masses false."]}, "run_times": {"this_property": ["r²SCAN+rVV10 single point with band energies, 3 runs (6 atoms, 144 k-points): from 14 s (bands at 1 k-point) to 21 s (bands at 91 k-points) on 4 vCPUs (Intel Xeon), summing to 53 s.", "r²SCAN+rVV10 single point with band energies, 4 runs (6 atoms, 144 k-points): from 8 s (bands at 210 k-points) to 23 s (bands at 320 k-points) on 16 vCPUs, summing to 54 s.", "BoltzTraP2, band interpolation and Boltzmann transport (6 atoms, 3 bands, 574 irreducible k-points): 20 s on 4 vCPUs (AMD EPYC).", "Together these used 19 vCPU-minutes."]}}